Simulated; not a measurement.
{"formula": "CdTcO4", "space_group": "C2/c", "property": "refractive index and optical absorption", "method": {"name": "r²SCAN by independent particles, moved to HSE06's gap, without excitons, local fields, phonons or spin–orbit coupling", "program": "dft", "known_error": "We have no test on magnets, and in our tests on 54 other crystals with direct gaps over 1.2 eV, it missed the refractive index measured below the gap by 3% on average."}, "notes": ["The onsets share the error of HSE06's gap. In our one test on a magnet of a 4d or 5d metal HSE06's gap was about 2 eV wider than the measured one, and in 44 magnetic insulators of 3d metals it missed by 0.7 eV on average.", "Coordinates of k are in the reciprocal axes of the conventional cell.", "The remaining notes are on the crystal's structure and ground state.", "r²SCAN can choose the wrong magnetic order, or give one to a crystal that really has none."], "caution": "Some of these results are doubtful; see the notes after them.", "structure": {"cell": {"a": 6.991, "b": 11.345, "c": 4.96, "beta": 131.66}, "sites": [["Cd", "4e", 0, 0.132, 0.25], ["Tc", "4e", 0, 0.6057, 0.25], ["O", "8f", 0.1541, 0.2995, 0.6612], ["O", "8f", 0.2376, 0.4619, 0.1837]], "relaxed_in": "r²SCAN", "starting_structure": "a calculated one from the Open Quantum Materials Database"}, "values": {"refractive_index_at_long_wavelengths": 2.46, "electronic_permittivity": 6.06, "refractive_index_at_589_nm": 2.94, "refractive_index_at_589_nm_by_polarisation": {"along b": 2.8, "nearly perpendicular to the bc plane": 2.82, "at 5° from c": 3.19}, "birefringence_at_long_wavelengths": 0.132, "birefringence_at_589_nm": 0.383, "abbe_number": null, "onset_of_direct_absorption_at_1_per_μm_eV": 2.01, "onset_above_band_gap_eV": 0.36, "onset_of_direct_absorption_at_10_per_μm_eV": 2.41, "direct_absorption_at_589_nm_per_μm": 4.8, "efficiency_of_an_ideal_solar_cell_0.5_μm_thick_by_direct_absorption_percent": 17.6}, "ground_state": {"method": "r²SCAN", "program": "dft", "energy_above_hull_meV_per_atom": 11, "magnetic_order": "antiferromagnetic", "kind_of_order_is_decided_in_this_method": false}, "notes_on_the_results": {"notes": ["Every transition is moved up by 1.33 eV, which makes the least direct gap 1.98 eV, as in HSE06. The band gap in HSE06 is 1.65 eV, and without phonons nothing is absorbed between the two.", "The transition across r²SCAN's least direct gap, at a point near k = (0.47, 0, 0.08), is forbidden or nearly so: its Kane energy 2|p|²/m is under 0.01 eV. The first transition at that point whose mean Kane energy is 1 eV or more lies 2.92 eV higher.", "Some polarisation reaches 1 per μm at 1.99 eV, and at 2.09 eV all of them do, a spread of 0.10 eV. The first polarisation lies at 30° from c and the last nearly perpendicular to the bc plane, 63° apart.", "Up to 9 eV, the mean ε₂, smoothed by 0.1 eV, has peaks of 5.9 at 2.7 eV, 7.6 at 4.9 eV and 8.1 at 8.3 eV.", "Light of 589 nm lies above the direct gap, so the index there is the real part of a complex one, which we haven't tested and which can change fast with the wavelength. The mean index rises by 0.2018 from 656 to 486 nm, for an Abbe number of 9.6, which doesn't count, since the crystal absorbs at or near those wavelengths.", "Sunlight (AM1.5G) offers 24.1 mA/cm² above the band gap of 1.65 eV, of which a film 500 nm thick on a mirror, with no reflection at its front, absorbs 14.3 by direct transitions. With only the radiative loss of a perfect absorber with that gap, a film's efficiency would be 17.6%. With so indirect a gap a real film also absorbs with a phonon's help, as silicon does, and could be far more efficient. That is as uncertain as the absorption near the edge.", "The shift exceeds the gap that it corrects, so the strength of the absorption near the edge is uncertain. Where that absorption is strong, the index is uncertain too, even at long wavelengths. In a magnet one shift for all transitions is crude, and those within an ion's own shell, which colour many such crystals, are missing.", "HSE06 can hold up moments and open a false gap in a compound of a 4d or 5d metal that is really a metal, as many ruthenates and molybdates are.", "The remaining notes are on the crystal's structure and ground state.", "The crystal's relaxation began in space group I4_1/a with 12 atoms in the primitive cell, and didn't keep that symmetry.", "The magnetic order is undecided, since the states that were compared may fill their orbitals differently.", "Without a U, the gap in r²SCAN of a compound with moments on an open d shell can be several times too narrow."]}, "run_times": {"this_property": ["HSE06 single point with band energies (12 atoms, 48 k-points, bands at 7 k-points, spin-polarised): 65 s on 16 vCPUs (Intel Xeon).", "r²SCAN single point with independent-particle optics (12 atoms, 288 k-points, 103 bands, k·p interpolation between the k-points, spin-polarised): 92 s on 16 vCPUs (Intel Xeon).", "r²SCAN single point with independent-particle optics (12 atoms, 288 k-points, 1 k-point for the optics, 26 empty bands, spin-polarised): 91 s on 16 vCPUs (Intel Xeon).", "Together these used 66 vCPU-minutes."]}}